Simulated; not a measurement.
{"formula": "Zr5Sb3", "space_group": "P6_3/mcm", "property": "relaxed structure and formation energy", "method": {"name": "r²SCAN", "program": "dft", "known_error": "On compounds other than oxides and halides in our tests, it missed measured formation enthalpies by 0.06 eV per atom and volumes by 1.6% on average. Its competing phases and elements may have used one too. Put on one zero, their energies agreed within 0.13 meV per atom in nine of ten, but about one magnetic run in fifty ended in another state."}, "notes": ["A learned potential took the relaxation's first steps, and DFT finished it. No distortion of lower symmetry was looked for, except any that an order of spins or orbitals brings, so the crystal may be unstable against one.", "The values with spin–orbit coupling rest on a further run, with no atom moved and the spins started along c. All the others leave it out.", "The hull is built from a list of measured and predicted phases of these elements, in the same method. Most of those were relaxed by a learned potential and then loosely by DFT, which in a few left the potential's cell as it was.", "In our tests the cohesive energies of 22 transition metals missed by 0.4 eV per atom on average, and a compound carries its elements' errors in proportion.", "The states at the Fermi level are averaged over about 0.1 eV.", "A label such as Zr1 counts that element's sites, in the structure's order.", "The formation energy is relative to ω-Zr (lower in r²SCAN than its usual form) and rhombohedral Sb.", "A real form can lie above another if it is made at high pressure or temperature. DFT can also misrank two forms, as r²SCAN puts rutile above anatase, and hcp Co above bcc."], "caution": "Some of these results are doubtful; see the notes after them.", "structure": {"cell": {"a": 8.499, "c": 5.773}, "sites": [["Zr", "4d", "1/3", "2/3", 0], ["Zr", "6g", 0.2551, 0, 0.25], ["Sb", "6g", 0.6138, 0, 0.25]], "relaxed_in": "r²SCAN", "before_relaxation": {"source": "a calculated one from the Materials Project", "space_group": "P6_3/mcm", "cell": {"a": 8.495, "c": 5.781}, "sites": [["Zr", "4d", "1/3", "2/3", 0], ["Zr", "6g", 0.2548, 0, 0.25], ["Sb", "6g", 0.6135, 0, 0.25]]}}, "values": {"formation_energy_eV_per_atom": -0.77, "energy_above_hull_meV_per_atom": 21, "cohesive_energy_eV_per_atom": 5.28, "band_gap_eV": 0.0, "states_at_fermi_level_per_eV_per_atom": 0.69, "unenhanced_sommerfeld_coefficient_mJ_per_K2_per_mol_of_atoms": 1.64, "density_g_per_cm3": 7.55, "volume_Å3_per_atom": 22.57, "magnetic_order": "ferromagnetic", "kind_of_order_is_decided_in_this_method": false, "net_moment_μB_per_formula_unit": 1.32, "formation_energy_with_spin_orbit_eV_per_atom": -0.77, "band_gap_with_spin_orbit_eV": 0.0, "dimensions_of_bonding": 3, "is_polar": false, "nearest_neighbours_Å": {"Zr–Sb": 2.89, "Zr–Zr": 2.89}, "neighbours": {"Zr1": "8 Zr (2 at 2.89 and 6 at 3.53 Å) and 6 Sb at 3.01 Å", "Zr2": "5 Sb (2 at 2.89, 1 at 3.05 and 2 at 3.09 Å) and 10 Zr (4 at 3.53, 4 at 3.61 and 2 at 3.76 Å)", "Sb": "9 Zr at 2.89 to 3.09 Å"}, "shortest_distances_of_other_pairs_Å": {"Sb–Sb": 3.47}, "lowest_mixture_of_other_formulas": [{"formula": "Zr10Sb7", "space_group": "P-31m", "share_of_atoms": 0.531, "formation_energy_eV_per_atom": -0.831, "structure_is_from": "our own calculations"}, {"formula": "Zr2Sb", "space_group": "I4/mmm", "share_of_atoms": 0.469, "formation_energy_eV_per_atom": -0.745, "structure_is_from": "the Materials Project"}], "energy_above_that_mixture_meV_per_atom": 21}, "measured": ["The measured superconducting critical temperature is 2.3 K, by magnetic susceptibility, on a polycrystal (Lv et al., arXiv:1308.4649, 2013).", "The measured Sommerfeld coefficient is 24.1 mJ/K² per mole of formula units, down to 0.4 K, from the heat capacity, on a polycrystal (Lv et al., arXiv:1308.4649, 2013).", "Measured: Sommerfeld coefficient 3.01 mJ/(K² mol of atoms) (down to 0.4 K, from the heat capacity, on a polycrystal).", "Measured: band gap 0 eV (metallic, no gap)."], "notes_on_the_results": {"notes": ["In a separate calculation of its elastic constants at 0 K, a strain lowered the structure's energy, so it came out mechanically unstable. These values are for it undistorted.", "Another structure of this formula, one from the Materials Project in space group Pnma, lies 9 meV per atom below the crystal. That structure has a formation energy of −0.779 eV per atom and 22.8 Å³ per atom, and is listed with 32 atoms in its primitive cell. On its own mesh of k-points, that structure's gap is zero in r²SCAN.", "The relaxed crystal is itself among the listed phases, one from the Materials Project, and the Materials Project or the COD lists a sample in its space group.", "The magnetic order is undecided, since the lowest states are too close to rank with confidence. DFT often gives a metal weak moments that the real one lacks, so this one's may not be real.", "Its states at the Fermi level have no value with spin–orbit coupling, since the ground state and the further runs with it and without it don't all have the same net moment, which may or may not be the coupling's doing."]}, "run_times": {"relaxation_and_ground_state": ["r²SCAN single point, 2 runs (16 atoms): 14 s (175 k-points, light settings) and 22 s (36 k-points, spin-polarised) on 4 vCPUs (AMD EPYC).", "r²SCAN single point, 14 runs (spin-polarised): from 13 s to 61 s (both of those: 16 atoms, 175 k-points, light settings) on 16 vCPUs (AMD EPYC), summing to 8.5 min.", "r²SCAN relaxation (16 atoms, 175 k-points, spin-polarised, 4 steps): 27 s on 16 vCPUs (AMD EPYC).", "r²SCAN single point with band energies (16 atoms, 324 k-points, bands at 78 k-points, spin-polarised): 36 s on 16 vCPUs (AMD EPYC).", "r²SCAN single point with density of states (16 atoms, 80 k-points, 640-point k-mesh for the density of states, spin-polarised): 20 s on 16 vCPUs (AMD EPYC).", "r²SCAN+SOC single point with density of states (16 atoms, 80 k-points, 640-point k-mesh for the density of states): 4.0 min on 16 vCPUs (AMD EPYC).", "Together these used 3.7 vCPU-hours."]}}